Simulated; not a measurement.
{"formula": "Cd2ZnTe2Se", "space_group": "Cmc2_1", "property": "Seebeck coefficient against doping and temperature", "of": {"carriers": "electrons"}, "method": {"name": "Boltzmann equation at a constant relaxation time, on HSE06's bands with spin–orbit coupling, as our own script fitted them to its levels and r²SCAN's", "program": "The DFT code and BoltzTraP2 26.3.1", "known_error": "In our only tests with gaps over 1 eV in r²SCAN, on three oxides and TiCoSb, whose gaps reach 2.2 eV, it fell short of all 14 measured coefficients, typically by a third."}, "notes": ["BoltzTraP2 interpolated the bands from 122 k-points that symmetry leaves distinct, and misses further points near the edges by about 1 meV.", "Each mass is that of one parabolic band with as many electrons and the same conductivity or Seebeck coefficient.", "The values without an axis are for grains of all orientations side by side.", "While one sign of carrier conducts, the coefficient depends on how the relaxation time changes with energy, and not on its length. The second set of values has scattering in proportion to the density of states, which in doped crystals missed measurements by more, nearly always falling short, and sometimes had the wrong sign.", "The highest power factor is sought among the dopings of 10¹⁷ to 10²¹ per cm³ that give the coefficient the carriers' own sign, and leave the Fermi level within 0.5 eV of the gap.", "Doping only moves the Fermi level in the static crystal's bands, which is crude at 10²¹ per cm³. Phonon drag and polarons are left out, and whether the crystal can be so doped or so heated isn't calculated.", "The remaining notes are on the crystal's structure and ground state.", "The gap in r²SCAN+rVV10 is typically 20 to 30% too narrow, by our tests.", "With spin–orbit coupling a gap in r²SCAN+rVV10 is usually too narrow, so it needn't be nearer the real one than the gap without."], "caution": "Some of these results are doubtful; see the notes after them.", "structure": {"cell": {"a": 13.283, "b": 7.594, "c": 7.158}, "sites": [["Cd", "8b", 0.1564, 0.1779, 0], ["Zn", "4a", 0, 0.3558, 0.4768], ["Te", "8b", 0.1562, 0.1794, 0.6063], ["Se", "4a", 0, 0.3562, 0.1321]], "relaxed_in": "r²SCAN+rVV10", "starting_structure": "a calculated one from the Alexandria database"}, "values": {"net_doping_per_cm3": [1e+18, 1e+19, 1e+20, 1e+21], "seebeck_coefficient_microvolt_per_K": {"300 K": [-216, -72, null, null], "600 K": [-305, -132, null, null], "900 K": [-361, -178, null, null]}, "seebeck_coefficient_with_scattering_by_density_of_states_microvolt_per_K": {"300 K": [-168, -40, null, null], "600 K": [-249, -84, null, null], "900 K": [-300, -121, null, null]}, "seebeck_coefficient_by_axis_microvolt_per_K": {"a": {"300 K": [-216, -72, null, null], "600 K": [-304, -131, null, null], "900 K": [-360, -177, null, null]}, "b": {"300 K": [-216, -72, null, null], "600 K": [-304, -131, null, null], "900 K": [-360, -178, null, null]}, "c": {"300 K": [-216, -72, null, null], "600 K": [-305, -132, null, null], "900 K": [-361, -178, null, null]}}, "conductivity_over_relaxation_time_1e18_per_ohm_m_s": {"300 K": [0.24, 2.2, null, null], "600 K": [0.22, 2.1, null, null], "900 K": [0.21, 2.0, null, null]}, "conductivity_over_relaxation_time_by_axis_1e18_per_ohm_m_s": {"a": {"300 K": [0.23, 2.1, null, null], "600 K": [0.22, 2.0, null, null], "900 K": [0.2, 1.9, null, null]}, "b": {"300 K": [0.23, 2.1, null, null], "600 K": [0.21, 2.0, null, null], "900 K": [0.2, 1.9, null, null]}, "c": {"300 K": [0.26, 2.4, null, null], "600 K": [0.24, 2.3, null, null], "900 K": [0.23, 2.1, null, null]}}, "undoped_seebeck_coefficient_microvolt_per_K": {"900 K": -641}, "undoped_seebeck_coefficient_with_scattering_by_density_of_states_microvolt_per_K": {"900 K": -859}, "undoped_seebeck_coefficient_by_axis_microvolt_per_K": {"a": {"900 K": -587}, "b": {"900 K": -628}, "c": {"900 K": -705}}, "undoped_conductivity_over_relaxation_time_1e18_per_ohm_m_s": {"900 K": 0.00029}, "undoped_conductivity_over_relaxation_time_by_axis_1e18_per_ohm_m_s": {"a": {"900 K": 0.00029}, "b": {"900 K": 0.00027}, "c": {"900 K": 0.0003}}, "undoped_carriers_of_each_sign_per_cm3": {"900 K": 1200000000000000.0}, "fermi_level_above_the_conduction_band_bottom_eV": {"300 K": [0.01, 0.14, null, null], "600 K": [-0.05, 0.12, null, null], "900 K": [-0.13, 0.09, null, null]}, "conductivity_mass_in_electron_masses": {"300 K": [0.12, 0.13, null, null], "600 K": [0.13, 0.14, null, null], "900 K": [0.14, 0.14, null, null]}, "seebeck_mass_in_electron_masses": {"300 K": [0.11, 0.12, null, null], "600 K": [0.11, 0.12, null, null], "900 K": [0.12, 0.12, null, null]}, "highest_power_factor_over_relaxation_time_1e10_W_per_m_K2_s": {"300 K": 1.3, "600 K": 3.6, "900 K": 6.5}, "doping_at_that_power_factor_per_cm3": {"300 K": 3e+18, "600 K": 9e+18, "900 K": 2e+19}, "seebeck_coefficient_at_that_power_factor_microvolt_per_K": {"300 K": -131, "600 K": -136, "900 K": -135}, "gap_of_these_bands_eV": 1.52}, "ground_state": {"method": "r²SCAN+rVV10", "program": "dft", "energy_above_hull_meV_per_atom": 30, "magnetic_order": "none"}, "notes_on_the_results": {"notes": ["The bands are r²SCAN's, corrected by a fit to HSE06's own levels at 38 k-points. Near the edges the fit misses a point that is left out of it by about 1 meV, on average.", "The bands have a gap of 1.52 eV, against a gap of 1.16 eV in r²SCAN with spin–orbit coupling.", "Within 0.3 eV of their bottom, the conduction bands have minima at Γ (one valley).", "The undoped values hang on the gap, and the coefficient above all on the assumption that electrons and holes have the same relaxation time. At 900 K they hold only for a perfect crystal, since a real one's defects can outnumber so few carriers. At 900 K the coefficient can be tens of μV/K off, since the sums count no state over 18 kT from the Fermi level. At 300 and 600 K the gap is too wide for the sums to give them.", "A null Seebeck coefficient at one doping is where the Fermi level would lie over 0.5 eV beyond the gap, which wasn't calculated."]}, "run_times": {"this_property": ["r²SCAN single point, 2 runs (12 atoms): 11 s (36 k-points) and 20 s (120 k-points) on 4 vCPUs (AMD EPYC 9R45).", "r²SCAN single point with band energies, 2 runs (12 atoms, 36 k-points): 37 s (bands at 4 k-points) and 43 s (bands at 51 k-points) on 4 vCPUs (Intel Xeon).", "r²SCAN+SOC single point with band energies, 5 runs (12 atoms, 36 k-points): from 24 s (bands at 8 k-points) to 72 s (bands at 54 k-points) on 16 vCPUs (AMD EPYC), summing to 3.5 min.", "Gaussian-process model of a hybrid's correction to the bands, 3 runs: 1 to 2 s each on 4 vCPUs (AMD EPYC), summing to 5 s.", "HSE06+SOC single point with band energies, 5 runs (12 atoms, 3×3×3 k-mesh, bands at 6 k-points, light settings): 2.2 to 2.5 min each on 32 vCPUs (AMD EPYC), summing to 12 min.", "BoltzTraP2, band interpolation and Boltzmann transport (12 atoms, 16 bands, 122 irreducible k-points): 11 s on 4 vCPUs (AMD EPYC).", "BoltzTraP2, band interpolation and search for valleys (12 atoms, 16 bands, 122 irreducible k-points): 8 s on 4 vCPUs (AMD EPYC).", "Together these used 7.5 vCPU-hours."]}}